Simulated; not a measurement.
{"formula": "La3Si6N11", "space_group": "P4bm", "property": "core-level shift in X-ray photoemission", "of": {"line": "La 3d", "reference": "fcc lanthanum, in space group 225"}, "method": {"name": "r²SCAN without spin–orbit coupling, with a core electron taken out of one atom in a supercell of 80 atoms, and the valence electrons relaxed (ΔSCF). Our own script subtracts the reference crystal's result", "program": "VASP 6.6.1, with our DFT code and pydefect 0.10.1 for a charged supercell's images", "known_error": "We have set no line of La against a measurement, and it may miss by more than other elements' did. In our tests on 31 lines of mostly covalent crystals with a gap and no oxygen or halogen, it missed the measured shifts by 0.3 eV on average, usually too high, and by about 0.9 in diamond, AlN and ZnS, while in ionic oxides most shifts were about 1 eV too high."}, "notes": ["The hole leaves the supercell charged. The screening part includes a correction of +0.40 eV for its periodic images, with the electrons' permittivity of 4.9 to 5.2 that our DFT code gives in r²SCAN.", "Counted from the valence band's top, as the known error's measurements of such crystals are too, a shift tells as much of that top as of the atom's charge. Counted from the Fermi level, as most spectra are, the line would lie higher by up to that top's real distance from the conduction band. The top is r²SCAN's, whose error differs between kinds of state, so a small shift between two crystals with unlike tops may be the functional's.", "A real line of La is often split, since a hole can change the filling of the f shell or couple to it, and this gives only one energy for it. The shell needn't screen the hole here as it does in the reference, which can itself shift the line by 1 eV or more. In our tests, a second code's shift was 0.7 eV lower than VASP's for La in LaN, and 1.2 for Ce in CeO₂.", "The sites of La are numbered as the structure lists them, and a value without a site is the mean over its atoms.", "A positive shift is a higher binding energy than the reference's. The initial-state part is from the level's depth in the ground state, and the screening part is positive where the hole is screened less well than in the reference. Satellites, vibrations and surfaces are left out.", "The level's depth is from the crystal's own cell, and the screening part from two runs of the supercell with the same settings, with the hole and without. There the hole's atom is a species of its own, and the others may have softer PAW files.", "The reference was calculated at its structure as relaxed in r²SCAN.", "The remaining notes are on the crystal's structure and ground state.", "The gap in r²SCAN is typically 20 to 30% too narrow, by our tests."], "structure": {"cell": {"a": 10.197, "c": 4.85}, "sites": [["La", "2a", 0, 0, 0], ["La", "4c", 0.181, 0.681, 0.0132], ["Si", "4c", 0.3833, 0.8833, 0.0442], ["Si", "8d", 0.0783, 0.2094, 0.5344], ["N", "2b", 0.5, 0, 0.0696], ["N", "4c", 0.3463, 0.8463, 0.6981], ["N", "8d", 0.0744, 0.233, 0.1817], ["N", "8d", 0.0799, 0.822, 0.6406]], "relaxed_in": "r²SCAN", "starting_structure": "a measured one from the Crystallography Open Database"}, "values": {"binding_energy_shift_eV": 0.77, "initial_state_part_eV": -2.08, "screening_part_eV": 2.86, "binding_energy_shift_by_site_eV": {"La1": 0.7, "La2": 0.81}, "initial_state_part_by_site_eV": {"La1": -2.34, "La2": -1.95}, "screening_part_by_site_eV": {"La1": 3.04, "La2": 2.77}, "counted_from": "the valence band's top", "reference_counted_from": "the Fermi level"}, "ground_state": {"method": "r²SCAN", "program": "our DFT code", "energy_above_hull_meV_per_atom": 0, "magnetic_order": "none"}, "notes_on_the_results": {"notes": ["Only the shift is given, since we have no measured line of the reference to set a scale."]}, "run_times": {"this_property": ["Our DFT code, r²SCAN DFPT permittivity and Born charges with their ground state (40 atoms, 24 k-points, further k-points of its own for the field's response): 41 s on 16 vCPUs (AMD EPYC).", "pydefect, image-charge correction: 2 s on 4 vCPUs (AMD EPYC).", "Its runs, timed or not, include those on its reference."]}}